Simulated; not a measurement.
{"formula": "CuCo2(PO4)2", "space_group": "P-1", "property": "dielectric response", "method": {"name": "r²SCAN+U (U = 2.3 eV on Co) finite displacements for the vibrations and the Born charges, by forces and Berry phases, and HSE06 perturbation theory for the electronic permittivity, at 0 K, in its magnetic order", "program": "dft", "known_error": "In our tests of this method on magnetic insulators in which HSE06 gave a value, most of them with a U, the electronic permittivity was typically 5% from the measured one (12 crystals, whose mean errors reached 10%), and the static one typically 7% (15, many measured at room temperature, whose mean errors reached 21%)."}, "notes": ["Perturbation theory here doesn't take r²SCAN with spin, so the electronic permittivity is HSE06's, on the same structure.", "The indices and the reflectance, at normal incidence, hold well below the gap and above the vibrations, and the polarisability is by Clausius and Mossotti's relation. A single permittivity is a mean over directions, and the single index and the reflectance follow from the mean electronic permittivity. The principal indices are listed lowest first, and the birefringence is their spread.", "Tensors have x along a and y in the plane of a and b, and a Born tensor is that of the atom at its site's listed position, with a row for each direction of the field. An element's sites are numbered in the structure's order.", "The listed frequencies are harmonic, at Γ and transverse, with each degenerate set given once. Stability away from Γ wasn't calculated.", "The remaining notes are on the crystal's structure and ground state.", "r²SCAN+U can choose the wrong magnetic order, or give one to a crystal that really has none."], "caution": "The crystal's structure or ground state is in some doubt; see the notes after the results.", "values": {"static_permittivity": 6.8, "electronic_permittivity": 3.17, "ionic_permittivity": 3.63, "refractive_index": 1.78, "principal_refractive_indices": [1.721, 1.786, 1.83], "birefringence": 0.109, "reflectance_below_the_gap": 0.079, "electronic_polarisability_Å3_per_formula_unit": 14.5, "static_permittivity_tensor": [[7.11, -0.07, 0.08], [-0.07, 6.74, 0.5], [0.08, 0.5, 6.54]], "electronic_permittivity_tensor": [[3.29, -0.04, 0.1], [-0.04, 3.19, -0.1], [0.1, -0.1, 3.02]], "born_charges_e": [{"site": "Cu", "mean": 1.94, "tensor": [[2.47, 0.03, 0.29], [0, 2.04, -0.36], [0.14, -0.5, 1.33]]}, {"site": "Co", "mean": 2.35, "tensor": [[2.23, -0.02, 0.09], [-0.19, 2.38, 0], [0.18, -0.01, 2.45]]}, {"site": "P", "mean": 3.67, "tensor": [[4.03, -0.09, -0.35], [-0.05, 3.48, -0.06], [0.12, 0.4, 3.49]]}, {"site": "O1", "mean": -1.7, "tensor": [[-1.94, 0.47, -0.15], [0.51, -1.89, 0.33], [-0.17, 0.23, -1.26]]}, {"site": "O2", "mean": -1.69, "tensor": [[-1.8, -0.37, 0.7], [-0.3, -1.28, 0.03], [0.38, 0.07, -1.99]]}, {"site": "O3", "mean": -1.75, "tensor": [[-2.57, -0.07, -0.27], [-0.03, -1.49, 0.33], [-0.36, 0.25, -1.2]]}, {"site": "O4", "mean": -1.85, "tensor": [[-1.18, 0.07, -0.16], [0.06, -2.22, -0.45], [-0.22, -0.69, -2.15]]}], "infrared_active_frequencies_cm-1": [125, 180, 202, 213, 251, 256, 277, 363, 400, 406, 523, 553, 611, 622, 935, 963, 981, 1088], "permittivity_that_each_adds": [0.12, 0.19, 0.17, 0.39, 0.59, 0.37, 0.28, 0.26, 0.08, 0.06, 0.05, 0.12, 0.18, 0.1, 0.05, 0.24, 0.22, 0.15], "other_optical_frequencies_cm-1": [118, 139, 188, 193, 210, 264, 271, 325, 421, 425, 479, 563, 609, 623, 937, 973, 1020, 1087], "highest_polar_longitudinal_frequency_cm-1": 1169}, "structure": {"cell": {"a": 4.819, "b": 5.241, "c": 6.482, "alpha": 72.38, "beta": 86.6, "gamma": 68.45}, "sites": [["Cu", "1a", 0, 0, 0], ["Co", "2i", 0.289, 0.2486, 0.3171], ["P", "2i", 0.3608, 0.3522, 0.782], ["O", "2i", 0.1546, 0.6584, 0.6684], ["O", "2i", 0.2361, 0.2242, -0.0022], ["O", "2i", 0.3281, 0.6442, 0.1687], ["O", "2i", 0.3969, 0.1552, 0.638]], "relaxed_in": "r²SCAN+U (U = 2.3 eV on Co)", "starting_structure": "a calculated one from the Open Quantum Materials Database"}, "ground_state": {"method": "r²SCAN+U", "program": "dft", "energy_above_hull_meV_per_atom": 0, "magnetic_order": "antiferromagnetic", "kind_of_order_is_decided_in_this_method": false}, "notes_on_the_results": {"notes": ["Of the 3.63 that the ions add to the mean permittivity, 0.59 comes from the vibration at 251 cm⁻¹ (kinetic energy 50% O and 40% Co), 0.39 from that at 213 cm⁻¹ (47% Co, 36% O and 13% Cu) and 0.37 from that at 256 cm⁻¹ (54% O and 36% Cu). The lowest vibration that adds 0.1 or more is at 125 cm⁻¹ (72% Cu and 16% O), and adds 0.12. The polar vibrations' mean frequency, weighted by what each adds and taken over inverse squares, is 269 cm⁻¹.", "The lowest optical vibration's kinetic energy is 45% Co, 44% O and 10% P, and the highest one's 59% O and 41% P.", "The structure's symmetry forbids piezoelectricity.", "For comparison, the crystal was relaxed again and calculated wholly in PBEsol, with a U of 3.32 eV on Co and 7 eV on Cu. Its volume there is 0.3% smaller. Its gap on the k-mesh is then 1.49 eV. That gives a mean electronic permittivity of 3.93 and a static one of 7.77, with the lowest vibration at 113 cm⁻¹. That relaxation, and any run in PBEsol with phonons or Berry phases, count in this record's times, but not in its values.", "The remaining notes are on the crystal's structure and ground state.", "The magnetic order is undecided, since the lowest states are too close to rank with confidence.", "The crystal has moments on Cu, which has no U, and in our tests on such compounds the gap in r²SCAN+U was typically a third of HSE06's."]}, "run_times": {"this_property": ["r²SCAN+U finite-difference Γ-point phonons with their ground state (26 atoms, 60 k-points, spin-polarised): 17 min on 16 vCPUs (AMD EPYC).", "r²SCAN+U single point with Berry-phase polarisation, 40 runs (26 atoms, 108 k-points, spin-polarised): 12 to 78 s each on 16 vCPUs (AMD EPYC), summing to 39 min.", "HSE06 single point (26 atoms, 18 k-points, spin-polarised): 7.1 min on 16 vCPUs (AMD EPYC).", "HSE06 DFPT permittivity and Born charges with their ground state (26 atoms, 18 k-points, further k-points of its own for the field's response, spin-polarised): 6.6 min on 32 vCPUs (Intel Xeon).", "PBEsol+U single point, 3 runs (26 atoms, spin-polarised): from 11 s (40 k-points) to 17 s (160 k-points) on 16 vCPUs (AMD EPYC), summing to 41 s.", "PBEsol+U search for the lowest filling of the orbitals (26 atoms, 12 k-points, spin-polarised, light settings): 67 s on 4 vCPUs (AMD EPYC).", "PBEsol+U relaxation (26 atoms, 40 k-points, spin-polarised, 6 steps): 21 s on 16 vCPUs (AMD EPYC).", "PBEsol+U single point with band energies, 3 runs (26 atoms, 160 k-points, spin-polarised): from 31 s (bands at 60 k-points) to 50 s (bands at 158 k-points) on 16 vCPUs (AMD EPYC), summing to 1.9 min.", "PBEsol+U DFPT Γ-point phonons, permittivity and Born charges with their ground state (26 atoms, 60 k-points, 144-point k-mesh for the field's response in a reduced basis, spin-polarised): 86 min on 16 vCPUs (AMD EPYC).", "Together these used 44 vCPU-hours."]}}